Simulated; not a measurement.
{"title": "Selective deposition: binding and first reactions of Rh(acac)₃ [tris(acetylacetonato)rhodium] on bare Cu(111)", "notation": "A star marks what is bound to the surface. acac is acetylacetonato.", "series": [{"series": "Selective deposition: Rh(acac)₃ [tris(acetylacetonato)rhodium] on each surface", "what_changes": "the surface"}, {"series": "Selective deposition: each precursor on bare Cu(111)", "what_changes": "the precursor"}], "method": {"slab": "The slab was cut from the bulk crystal, with 4 atomic layers. The lowest 2 are held at the bulk's places. Its pattern was then repeated in a wider cell. For this record DFT relaxed all but the 54 held atoms of the slab's 108 (Cu₁₀₈), in a periodic cell of 13.08 by 13.08 Å at 120° (1.48 nm²) that is 30 Å high.", "dft": "Plane-wave PAW DFT, with a cutoff of 540 eV (around which the plane waves fade out), a 3×3 mesh of k-points shifted from Γ by 0.5 and 0.5 of a step, Gaussian smearing of 0.2 eV and a dipole correction. Each gas is one molecule in a box, at the same cutoff. Structures were converged on r²SCAN+rVV10's own forces, to 0.03 eV/Å unless a doubt says otherwise, by our optimiser, in which a learned potential only chooses the next point. Each energy is then a single point with a search for lower electronic states, magnetic ones included. The values in optB88-vdW, rev-vdW-DF2 and RPBE are such single points on r²SCAN+rVV10's structures, and not those methods' own minima or saddles. RPBE has no dispersion term, so can put a state that dispersion binds, as it does a large adsorbed molecule, far too high.", "search_for_poses": "Poses of the whole molecule were proposed by the learned potential PET-MAD-S 1.6.0 and another learned potential, from 240 starts and by brief heating. DFT relaxed 7 of the lowest. The bound state is the lowest that stayed whole, of those and of the reactions' own starts, and a lower one may exist.", "search_for_reactions": "The sorts of reaction were chosen by rule, from the molecule's groups and the face's sites. Each was searched with the potential PET-MAD (PET-MAD-S 1.6, learned from r²SCAN without spin), with D3(BJ) added, from many docked starts at a few sites of each kind and from the lowest poses, by climbing from half-made bonds and by driving them. DFT followed the likeliest paths of the likeliest sorts, going by their tops and by how firmly their products are held. A product is its own path's, and a lower one may lie at another site. A saddle has a negative curvature in DFT, and was followed down on both sides. No barrier was searched for between the gas, the bound state and a path's own start. A lower path, or another reaction altogether, may exist.", "warnings": "The optimiser's points go through the program's interface for dynamics, which can warn of a trajectory's energy whenever the search jumps to an unrelated structure. A real change of electronic state at a given structure shows against its single point, and is then listed as a doubt.", "states": "All of these are r²SCAN+rVV10's, unless a key names another method. An atom's number is its place in the cell, and a bonded neighbour is any atom within about 1.3 times the sum of the covalent radii, which at a saddle can be a mere contact. Energies count from the surface before the step, with any arriving gas far away. An imaginary wavenumber is from DFT's curvature along a direction that the optimiser's model gave, so its size is a lower limit. Atoms' moments are Hirshfeld's. Where a molecule has no bound empty level, its LUMO is a state of its box. A d band's centre is taken from 10 eV below the Fermi level to 5 eV above. The dipole is the whole cell's, and is positive where its positive end is on top. Lists of vibrations hold the other atoms still, and so can give a smaller imaginary one. Positions are those of the molecule and the atoms that hold it, with the vacuum along +z."}, "known_errors": ["This method's transition states missed our check against measurements: r²SCAN+rVV10 put 18 of 19, mostly of small molecules on silicon and metals, lower against the gas than experiments do, and was off by 0.38 eV on average (76% of their mean size, or 3.7 decades in a rate at 250 °C), and rev-vdW-DF2 by 0.30 eV (59%). A second check judged r²SCAN+rVV10's mean errors by pass marks that we fixed beforehand. Its measurements are mostly of small molecules, and its desorptions mostly of weakly bound ones, near 200 K. The 55 free-energy barriers to desorption from metals were 22% off, mostly too high, which passes, but is no better than guessing one value for all (rev-vdW-DF2 was 30% off, mostly too low, and misses). Without Au and Ag r²SCAN+rVV10's error is 32%, which would miss. The 31 on bare oxides and graphite were 18% off, which passes (rev-vdW-DF2 was 29% off, and misses). The 20 prefactors of desorption were 1.5 decades off, mostly too high, which only just passes, but is no better than guessing one value for all. The 16 free-energy barriers to a first reaction on metals were 26% off, mostly too low, which misses (rev-vdW-DF2 was 26% off, mostly too low, and misses). The 14 free-energy barriers to a layer's decomposition on metals were 51% off, mostly too high, which misses, and is no better than guessing one value for all (rev-vdW-DF2 was 50% off, and misses). The worst was four times too high, in a perfect layer that left its fragments no free site, and 3 more layers gave no value. The 10 chances that a precursor reacts at a collision were 4.2 decades off, too high in 8, which misses, and is no better than guessing one value for all (rev-vdW-DF2 was 4.0 decades off, too high in 8, and misses). About half of those references are our estimates from the dose that saturates a face, whereas the calculation is for its best site. The 12 chances that H₂ or CH₄ reacts at a collision with a metal were 1.6 decades off, too high in 12, which passes (rev-vdW-DF2 was 1.0 decades off, too high in 10, and passes). The 43 full layers' densities were 27% off, which misses. On metals the outcome was right for 42 of 43 molecules that react on heating, and 18 of 27 that leave whole, which misses. Another 5 of its slowest cases hadn't ended. No rate was checked for a precursor of Mo, Ru or Hf, on a native oxide, or for any precursor on a layer.", "In r²SCAN+rVV10, 39 bound states moved by 0.02 eV on average (1% of the binding), and by 0.2 eV at most. The tops of 34 fastest reactions moved by 0.11 eV (11% of the barrier): four were lower by 0.1 to 0.5 eV, and three were higher, the worst by 0.8 and 1.2 eV. Once a slower reaction's top fell by 0.5 eV, which made it the fastest. Both searches share their potentials and their rules for sites, so they can miss the same path.", "Outside the rates, energies are electronic ones, extrapolated to no smearing, with no zero-point, thermal or entropy terms and no spin–orbit coupling. They hold for this slab and coverage, and the slab's size wasn't varied for this case.", "The face is one ideal slab, without steps, defects or impurities other than any that its description names, and it carries one such molecule in each cell.", "These are calculated steps on ideal slabs, and no forecast of whether or where a film grows, even where the methods agree. A rule that we built on such steps called 22 of 50 published cases of selective deposition rightly (44%), where always saying “no selectivity” gets 25."], "doubts": ["Some of these results are doubtful; see the notes after them."], "binding": {"value": {"quantity": "adsorption energy, which is negative where it binds. With its sign turned it's the barrier to desorption, if none lies in the way of adsorption", "eV": {"r²SCAN+rVV10": -0.95, "optB88-vdW": -0.8, "rev-vdW-DF2": -0.49, "RPBE": 1.7}, "agreement": "The slab's 3 methods with dispersion agree on the sign, and span 0.46 eV, or 48% of r²SCAN+rVV10's value. RPBE, without dispersion, has the opposite sign to r²SCAN+rVV10."}, "relaxed_poses_above_the_lowest_in_r²SCAN+rVV10_eV": "0.00, 0.95, 0.95, 1.00, 1.01, 1.02, 1.03. These are the relaxations' own energies, before any search for a lower magnetic state.", "held_by": "no bond or hydrogen bond, going by distances", "shortest_distances_Å": {"its H to the face's Cu": 2.32}, "states": {"the surface alone": {"bonded_neighbours_Å": {"Cu84": "9 Cu at 2.50 to 2.52", "Cu108": "9 Cu at 2.50 to 2.52"}, "bader_charges_e": {"Cu84": -0.03, "Cu108": -0.03}, "work_function_eV": 4.94, "d_band_centres_from_the_fermi_level_eV": {"Cu84": -2.64, "Cu108": -2.65}, "dipole_e_Å": 0.01}, "the free molecule": {"bonded_neighbours_Å": {"Rh109": "O140 2.00, O130 2.00, O116 2.00, O144 2.00, O126 2.00, O112 2.00", "H135": "C129 1.09", "H147": "C138 1.09"}, "bader_charges_e": {"Rh109": 1.52, "H135": 0.03, "H147": 0.02}, "homo_lumo_gap_eV": {"r²SCAN+rVV10": 3.24}}, "the bound molecule": {"bonded_neighbours_Å": {"Cu84": "9 Cu at 2.47 to 2.55", "Cu108": "9 Cu at 2.47 to 2.54", "Rh109": "O112 2.00, O116 2.00, O144 2.01, O126 2.01, O140 2.02, O130 2.02", "H135": "C129 1.10", "H147": "C138 1.10"}, "bader_charges_e": {"Cu84": 0.01, "Cu108": 0.01, "Rh109": 1.5, "H135": 0.02, "H147": 0.02, "sum over the atoms from the gas": -0.07}, "work_function_eV": 3.51, "dipole_e_Å": 1.18}}, "vibrations": {"method": "r²SCAN+rVV10, harmonic, with imaginary wavenumbers written as negative", "moving_atoms": "C15H21O6Rh", "zero_point_energy_less_the_reactants_eV": -0.05, "wavenumbers_per_cm": [3197, 3173, 3172, 3141, 3141, 3127, 3125, 3100, 3099, 3097, 3097, 3079, 3078, 3034, 3034, 3032, 3030, 3007, 3007, 2959, 2957, 1595, 1557, 1549, 1542, 1527, 1521, 1500, 1471, 1469, 1469, 1465, 1465, 1455, 1454, 1448, 1446, 1443, 1431, 1429, 1412, 1409, 1381, 1379, 1376, 1372, 1359, 1358, 1286, 1279, 1278, 1225, 1205, 1204, 1049, 1046, 1041, 1039, 1039, 1035, 1035, 1030, 1025, 1024, 999, 999, 964, 954, 954, 952, 937, 937, 788, 770, 764, 703, 695, 692, 674, 661, 653, 651, 637, 620, 561, 537, 536, 469, 465, 460, 448, 439, 432, 349, 344, 342, 292, 287, 268, 266, 263, 234, 229, 225, 213, 208, 204, 194, 182, 176, 173, 161, 159, 126, 123, 80, 78, 73, 68, 66, 64, 50, 42, 32, 22, 21, 20, 16, -3]}, "positions_Å": "Cu84 0.73 3.79 12.09; Cu108 0.72 -3.79 12.09; Rh109 0.75 -0.02 16.20; C110 0.72 -2.50 19.65; C111 0.75 -1.26 18.80; O112 0.70 -1.49 17.55; C113 0.83 -0.01 19.42; C114 0.86 1.24 18.79; C115 0.94 2.49 19.63; O116 0.83 1.46 17.54; H117 0.78 -2.28 20.71; H118 -0.20 -3.05 19.44; H119 1.55 -3.15 19.37; H120 0.87 -0.01 20.50; H121 0.98 2.27 20.69; H122 0.07 3.11 19.42; H123 1.82 3.06 19.33; C124 -3.41 0.79 15.77; C125 -1.93 0.98 15.76; O126 -1.26 0.00 16.23; C127 -1.38 2.19 15.30; C128 -0.03 2.45 15.06; C129 0.45 3.86 15.01; O130 0.89 1.56 14.95; H131 -3.94 1.69 15.46; H132 -3.66 -0.02 15.08; H133 -3.74 0.48 16.77; H134 -2.07 3.02 15.18; H135 1.31 3.97 14.33; H136 0.83 4.09 16.02; H137 -0.33 4.57 14.75; C138 1.00 -3.91 15.02; C139 1.49 -2.50 15.06; O140 0.57 -1.60 14.96; C141 2.85 -2.24 15.27; C142 3.41 -1.03 15.72; C143 4.90 -0.86 15.72; O144 2.75 -0.05 16.18; H145 0.63 -4.13 16.02; H146 1.78 -4.62 14.75; H147 0.14 -4.01 14.34; H148 3.53 -3.08 15.14; H149 5.15 -0.03 15.05; H150 5.23 -0.58 16.72; H151 5.42 -1.75 15.38"}, "reactions": [{"sort": "scission of one of its C–H bonds", "equation": "Rh(acac)₃ → C₁₅H₂₀O₆Rh* + H*, by C–H scission", "reacting_bonds": {"where_the_path's_search_began": "at a C bonded to one C and three H, over one Cu atom", "bonds_to_break": ["C138–H147"], "pairs_that_the_search_drew_together": ["H147–Cu108", "C138–Cu108"]}, "outcome": "One saddle was found on the path.", "values": [{"quantity": "barrier, from the bound molecule to the highest saddle", "eV": {"r²SCAN+rVV10": 0.63, "optB88-vdW": 1.02, "rev-vdW-DF2": 0.88, "RPBE": 1.52}, "agreement": "The slab's 3 methods with dispersion span 0.39 eV, or 62% of r²SCAN+rVV10's value."}, {"quantity": "energy of the highest saddle, from the reactants apart", "eV": {"r²SCAN+rVV10": -0.32, "optB88-vdW": 0.22, "rev-vdW-DF2": 0.39, "RPBE": 3.21}, "agreement": "The slab's 3 methods with dispersion disagree on the sign, and span 0.71 eV, or 222% of r²SCAN+rVV10's value. RPBE, without dispersion, has the opposite sign to r²SCAN+rVV10."}, {"quantity": "reaction energy with all the products on the surface, from the reactants apart", "eV": {"r²SCAN+rVV10": -1.14, "optB88-vdW": -0.52, "rev-vdW-DF2": -0.31, "RPBE": 2.55}, "agreement": "The slab's 3 methods with dispersion agree on the sign, and span 0.83 eV, or 73% of r²SCAN+rVV10's value. RPBE, without dispersion, has the opposite sign to r²SCAN+rVV10."}], "states": [{"state": "the path's start", "is": "a minimum", "energy_eV": -0.95, "lengths_Å": {"C138–H147": 1.1, "H147–Cu108": 2.33, "C138–Cu108": 2.94}, "bonded_neighbours_Å": {"Cu108": "9 Cu at 2.47 to 2.54", "C138": "H146 1.09, H145 1.10, H147 1.10, C139 1.49", "H147": "C138 1.10"}, "bader_charges_e": {"Cu108": 0.01, "C138": 0.0, "H147": 0.02, "sum over the atoms from the gas": -0.07}, "work_function_eV": 3.53, "dipole_e_Å": 1.16}, {"state": "the saddle", "is": "a saddle", "energy_eV": -0.32, "lengths_Å": {"C138–H147": 1.54, "H147–Cu108": 1.65, "C138–Cu108": 2.26}, "imaginary_wavenumber_per_cm": 1060, "bonded_neighbours_Å": {"Cu108": "H147 1.65, C138 2.26, 9 Cu at 2.51 to 2.62", "C138": "H145 1.08, H146 1.08, C139 1.43, Cu108 2.26", "H147": "Cu108 1.65"}, "bader_charges_e": {"Cu108": 0.15, "C138": -0.11, "H147": -0.1, "sum over the atoms from the gas": -0.51}, "work_function_eV": 3.34, "dipole_e_Å": 1.32, "other_bonds_since_the_reactants": "Cu90–O140 and Cu95–C141 formed"}, {"state": "the path's end", "is": "a minimum", "energy_eV": -1.14, "lengths_Å": {"C138–H147": 3.0, "H147–Cu108": 3.06, "C138–Cu108": 2.09}, "bonded_neighbours_Å": {"Cu108": "C138 2.09, 9 Cu at 2.51 to 2.65", "C138": "H146 1.08, H145 1.08, C139 1.40, Cu108 2.09", "H147": "Cu88 1.68, Cu89 1.75, Cu107 1.75"}, "bader_charges_e": {"Cu108": 0.12, "C138": -0.15, "H147": -0.31, "sum over the atoms from the gas": -0.8}, "work_function_eV": 3.41, "dipole_e_Å": 1.26, "other_bonds_since_the_reactants": "Cu88–H147, Cu89–H147, Cu90–O140, Cu95–C141 and Cu107–H147 formed"}], "vibrations_at_its_top": {"method": "r²SCAN+rVV10, harmonic, with imaginary wavenumbers written as negative", "moving_atoms": "C15H21O6Rh", "zero_point_energy_less_the_reactants_eV": -0.24, "wavenumbers_per_cm": [3198, 3195, 3179, 3142, 3141, 3130, 3106, 3105, 3101, 3101, 3098, 3097, 3077, 3075, 3035, 3033, 3033, 3008, 3006, 2966, 1591, 1552, 1548, 1533, 1499, 1497, 1472, 1469, 1468, 1465, 1464, 1454, 1450, 1447, 1442, 1442, 1434, 1426, 1408, 1391, 1381, 1379, 1376, 1373, 1362, 1306, 1286, 1282, 1277, 1225, 1208, 1176, 1065, 1048, 1046, 1040, 1040, 1036, 1032, 1029, 1027, 1020, 1015, 1004, 964, 958, 955, 952, 940, 909, 881, 789, 780, 773, 702, 696, 691, 672, 658, 653, 651, 635, 599, 560, 546, 536, 479, 468, 463, 447, 437, 431, 392, 385, 349, 340, 321, 297, 283, 278, 265, 263, 234, 223, 219, 211, 204, 200, 185, 175, 173, 168, 160, 143, 119, 108, 82, 76, 70, 65, 62, 53, 46, 43, 36, 23, 20, 2, -1063]}, "positions_Å": {"the saddle": "Cu90 7.22 10.12 12.19; Cu95 9.50 8.81 12.28; Cu108 7.27 7.51 12.20; Rh109 7.34 10.90 15.79; C110 7.29 7.83 18.72; C111 7.38 9.20 18.12; O112 7.27 9.21 16.85; C113 7.57 10.31 18.95; C114 7.66 11.65 18.56; C115 7.88 12.71 19.60; O116 7.59 12.10 17.37; H117 7.43 7.84 19.80; H118 6.32 7.39 18.48; H119 8.05 7.18 18.26; H120 7.65 10.11 20.01; H121 7.93 12.30 20.60; H122 7.06 13.43 19.54; H123 8.80 13.24 19.38; C124 3.22 11.93 15.80; C125 4.71 12.07 15.70; O126 5.36 11.00 15.98; C127 5.27 13.31 15.37; C128 6.61 13.55 15.07; C129 7.12 14.96 15.08; O130 7.50 12.66 14.81; H131 2.71 12.87 15.59; H132 2.89 11.18 15.07; H133 2.94 11.56 16.79; H134 4.61 14.16 15.37; H135 7.94 15.09 14.37; H136 7.54 15.13 16.08; H137 6.34 15.69 14.89; C138 7.08 7.32 14.44; C139 7.81 8.54 14.29; O140 7.10 9.68 14.18; C141 9.24 8.62 14.44; C142 9.90 9.68 15.11; C143 11.37 9.59 15.36; O144 9.35 10.71 15.61; H145 6.08 7.45 14.84; H146 7.64 6.49 14.86; H147 6.56 6.46 13.27; H148 9.76 7.66 14.51; H149 11.87 10.49 15.00; H150 11.54 9.54 16.44; H151 11.82 8.72 14.87", "the path's end": "Cu88 5.08 3.75 12.17; Cu89 7.27 4.98 12.16; Cu90 7.22 10.14 12.19; Cu95 9.52 8.83 12.28; Cu107 5.06 6.27 12.16; Cu108 7.26 7.50 12.19; Rh109 7.30 10.96 15.78; C110 7.24 7.90 18.71; C111 7.32 9.27 18.10; O112 7.23 9.28 16.83; C113 7.48 10.38 18.94; C114 7.56 11.72 18.54; C115 7.73 12.79 19.58; O116 7.50 12.17 17.35; H117 7.34 7.92 19.79; H118 6.28 7.45 18.44; H119 8.02 7.27 18.27; H120 7.54 10.19 20.00; H121 7.76 12.39 20.59; H122 6.91 13.51 19.50; H123 8.65 13.34 19.37; C124 3.16 11.94 15.75; C125 4.65 12.10 15.66; O126 5.31 11.04 15.93; C127 5.21 13.35 15.33; C128 6.55 13.61 15.05; C129 7.04 15.02 15.08; O130 7.44 12.72 14.79; H131 2.64 12.90 15.64; H132 2.84 11.28 14.94; H133 2.89 11.47 16.69; H134 4.54 14.20 15.34; H135 7.87 15.16 14.37; H136 7.46 15.18 16.08; H137 6.26 15.75 14.89; C138 7.14 7.37 14.27; C139 7.81 8.59 14.32; O140 7.09 9.72 14.18; C141 9.24 8.70 14.46; C142 9.88 9.78 15.14; C143 11.36 9.72 15.38; O144 9.30 10.80 15.63; H145 6.08 7.39 14.51; H146 7.68 6.48 14.58; H147 5.78 4.97 13.09; H148 9.78 7.76 14.54; H149 11.82 10.63 14.99; H150 11.54 9.69 16.45; H151 11.82 8.86 14.89"}}, {"sort": "scission of its Rh–acac bond", "equation": "Rh(acac)₃ → Rh(acac)₂* + acac*", "reacting_bonds": {"where_the_path's_search_began": "with the molecule's Rh brought to a Cu atom bonded to nine Cu, and its O to a Cu atom bonded to nine Cu", "bonds_to_break": ["Rh109–O140", "Rh109–O144"], "pairs_that_the_search_drew_together": ["Rh109–Cu86", "O140–Cu90"]}, "outcome": "Two saddles were found on the path. The product has a lower form, which a learned potential found and DFT relaxed, and the way to it wasn't calculated. The reaction energy is that form's.", "values": [{"quantity": "barrier, from the bound molecule to the highest saddle", "eV": {"r²SCAN+rVV10": 0.65, "optB88-vdW": 1.01, "rev-vdW-DF2": 0.98, "RPBE": 1.83}, "agreement": "The slab's 3 methods with dispersion span 0.36 eV, or 55% of r²SCAN+rVV10's value."}, {"quantity": "energy of the highest saddle, from the reactants apart", "eV": {"r²SCAN+rVV10": -0.3, "optB88-vdW": 0.21, "rev-vdW-DF2": 0.5, "RPBE": 3.52}, "agreement": "The slab's 3 methods with dispersion disagree on the sign, and span 0.80 eV, or 267% of r²SCAN+rVV10's value. RPBE, without dispersion, has the opposite sign to r²SCAN+rVV10."}, {"quantity": "reaction energy with all the products on the surface, from the reactants apart", "eV": {"r²SCAN+rVV10": -2.52, "optB88-vdW": -1.94, "rev-vdW-DF2": -1.57, "RPBE": 2.24}, "agreement": "The slab's 3 methods with dispersion agree on the sign, and span 0.95 eV, or 38% of r²SCAN+rVV10's value. RPBE, without dispersion, has the opposite sign to r²SCAN+rVV10."}], "notes": ["Where two minima follow each other on the path, the saddle between them wasn't located. They can differ in conformation or in bonding."], "states": [{"state": "saddle 1", "is": "a saddle", "energy_eV": -0.3, "lengths_Å": {"Rh109–O140": 2.47, "Rh109–O144": 2.04, "Rh109–Cu86": 3.42, "O140–Cu90": 2.09}, "imaginary_wavenumber_per_cm": 87, "bonded_neighbours_Å": {"Cu86": "O130 2.16, 9 Cu at 2.49 to 2.59", "Cu90": "O140 2.09, 9 Cu at 2.48 to 2.62", "Rh109": "O126 2.01, O112 2.01, O144 2.04, O130 2.04, O116 2.15", "O140": "C139 1.29, Cu90 2.09", "O144": "C142 1.26, Rh109 2.04"}, "bader_charges_e": {"Cu86": 0.15, "Cu90": 0.15, "Rh109": 1.26, "O140": -1.2, "O144": -1.16, "sum over the atoms from the gas": -0.59}, "moments_muB": {"cell": 0.8, "Cu86": 0.0, "Cu90": 0.01, "Rh109": 0.59, "O140": 0.02, "O144": 0.0}, "work_function_eV": 3.48, "dipole_e_Å": 1.21, "other_bonds_since_the_reactants": "Cu86–O130 and Cu95–C141 formed"}, {"state": "the settled product", "bonded_neighbours_Å": {"Cu86": "9 Cu at 2.48 to 2.54", "Cu90": "9 Cu at 2.49 to 2.56, Rh109 2.73", "Rh109": "O112 2.01, O126 2.01, O130 2.01, O116 2.01, Cu103 2.64, Cu90 2.73", "O140": "C139 1.28, Cu101 2.05, Cu96 2.20", "O144": "C142 1.28, Cu91 2.07, Cu96 2.13"}, "bader_charges_e": {"Cu86": 0.08, "Cu90": 0.06, "Rh109": 0.83, "O140": -1.23, "O144": -1.24}, "work_function_eV": 3.44, "dipole_e_Å": 1.25}]}], "rates": {"about": "Rates are by transition-state theory, from each named method's energies on r²SCAN+rVV10's structures, with a value for each temperature. The spread is the range of the methods' logarithms. rev-vdW-DF2 and optB88-vdW are close kin, so their agreement shows little. Gases are ideal, with their translation, rigid rotation, symmetry number and spin. Calculated vibrations are r²SCAN+rVV10's harmonic ones, of the whole molecule and of the surface's light atoms that it engages. A small imaginary one counts as real, and any under 50 cm⁻¹ is raised to that. Estimated vibrations come from a rule of ours, which turns a gas's rigid motions into soft vibrations and is fitted to calculated ones, so their prefactors are only typical ones. On 919 calculated states, most of them outside that fit, it misses the free energy's thermal part by 12% on average (about 13-fold in a rate at 280 °C), and by far more with bulky ligands, so it's shifted to match a like calculated state where there is one. Every site is taken to cover 0.2 nm², to match the calculated one, to ignore its neighbours and to trap each molecule that strikes it while it's empty. Desorption follows from that by detailed balance. “At once” marks a constant over kT/h, about 10¹³ s⁻¹, where this theory fails and no spread is given. A reaction's rate is how fast an unreacted site is converted for good, if that were its only reaction. A product can fall back until its by-product leaves, or until a further step uses it up, which is assumed to take a second. Only the time that a site spends unreacted is counted, so a rate can exceed that step's. An H atom that splits off an arriving molecule on a metal is assumed not to return. The rate includes the wait for a molecule, so it can't exceed the collisions, and methods that all reach that limit may still differ on the barrier. Tunnelling, other conformers and a weakly bound molecule's free gliding are left out, so the spread isn't the whole error. These are single steps on an ideal face, and not rates of growth.", "celsius": [150, 250, 350, 450], "gas_pressure_Pa": 10, "log10_collisions_with_a_site_per_second": [4.1, 4.1, 4.0, 4.0], "the_whole_molecule": {"vibrations": "calculated", "entropy_of_adsorption_J_per_mol_K_at_250_C_and_1_bar": -219, "desorption": {"log10_prefactor_per_second_at_250_C": 19.3, "arrhenius_activation_energy_eV_at_250_C": {"r²SCAN+rVV10": 0.91, "optB88-vdW": 0.76}, "log10_rate_constant_per_second": {"r²SCAN+rVV10": [8.5, 10.5, 11.9, 12.9], "rev-vdW-DF2": ["at once", "at once", "at once", "at once"], "optB88-vdW": [10.2, 11.9, 13.1, "at once"]}}, "log10_share_of_sites_taken_if_it_did_not_react": {"r²SCAN+rVV10": [-4.3, -6.5, -7.9, -8.9], "rev-vdW-DF2": [-9.8, -10.9, -11.6, -12.1], "optB88-vdW": [-6.1, -7.9, -9.1, -9.9], "spread": [5.5, 4.4, 3.7, 3.2]}}, "reactions": [{"equation": "Rh(acac)₃ → C₁₅H₂₀O₆Rh* + H*, by C–H scission", "note": "By r²SCAN+rVV10 at 150 °C its H could return within a second, so its rate holds only if that H is carried off.", "vibrations": "calculated", "over_its_transition_state_from_the_bound_molecule": {"log10_prefactor_per_second_at_250_C": 12.2, "arrhenius_activation_energy_eV_at_250_C": {"r²SCAN+rVV10": 0.46, "rev-vdW-DF2": 0.72, "optB88-vdW": 0.86}, "log10_rate_constant_per_second": {"r²SCAN+rVV10": [6.8, 7.8, 8.5, 9.0], "rev-vdW-DF2": [3.7, 5.3, 6.5, 7.3], "optB88-vdW": [2.0, 4.0, 5.3, 6.3], "spread": [4.8, 3.8, 3.2, 2.7]}}, "log10_reverse_rate_constant_per_second": {"r²SCAN+rVV10": [3.8, 5.6, 6.9, 7.8], "rev-vdW-DF2": [5.1, 6.7, 7.8, 8.6], "optB88-vdW": [4.7, 6.4, 7.5, 8.3], "spread": [1.3, 1.1, 0.9, 0.8]}, "log10_chance_that_a_colliding_molecule_reacts_before_it_leaves": {"r²SCAN+rVV10": [-1.7, -2.8, -3.4, -3.9], "rev-vdW-DF2": [-10.2, -9.6, -9.2, -8.8], "optB88-vdW": [-8.2, -8.0, -7.8, -7.6], "spread": [8.5, 6.8, 5.8, 4.9]}, "log10_rate_per_site_per_second_if_it_were_the_only_reaction": {"r²SCAN+rVV10": [2.4, 1.3, 0.6, 0.1], "rev-vdW-DF2": [-6.1, -5.6, -5.2, -4.8], "optB88-vdW": [-4.1, -3.9, -3.8, -3.7], "spread": [8.5, 6.9, 5.8, 4.9]}}, {"equation": "Rh(acac)₃ → Rh(acac)₂* + acac*", "vibrations": "calculated and estimated", "over_its_transition_state_from_the_bound_molecule": {"log10_prefactor_per_second_at_250_C": 12.5, "log10_rate_constant_per_second": {"r²SCAN+rVV10": [5.4, 6.7, 7.7, 8.3], "rev-vdW-DF2": [1.4, 3.5, 4.9, 6.0], "optB88-vdW": [1.1, 3.2, 4.7, 5.8], "spread": [4.3, 3.5, 3.0, 2.5]}}, "log10_rate_per_site_per_second_if_it_were_the_only_reaction": {"r²SCAN+rVV10": [1.0, 0.2, -0.3, -0.6], "rev-vdW-DF2": [-8.4, -7.4, -6.7, -6.2], "optB88-vdW": [-5.0, -4.6, -4.4, -4.1], "spread": [9.4, 7.6, 6.4, 5.6]}}]}, "notes_on_the_results": {"doubts": ["The lowest pose, at -1.90 eV in r²SCAN+rVV10, has one of the molecule's own bonds open. It isn't taken as the bound molecule, as a reaction's path opens such a bond on its way. That can be easy, and a molecule that settles in that pose is held more firmly, and may face higher barriers, than is given."]}, "run_times": ["placing of the adsorbate's starts, by geometry alone: 13 s on 4 vCPUs (Intel Xeon).", "relaxations with a learned potential, and not DFT, 2 runs (151 atoms): 1 to 75 s each on one shared H100.", "anneals by molecular dynamics, and relaxations with a learned potential, and not DFT, 4 runs (151 atoms): 52 to 97 s each on one shared H100.", "search for poses with the learned potential PET-MAD-S 1.6.0 and D3 (151 atoms): 3,322 s on 16 vCPUs (AMD EPYC).", "r²SCAN+rVV10 relaxation, with the learned potential PET-MAD choosing the steps, 10 runs (108 to 151 atoms): 88 to 2,124 s each on 32 vCPUs (AMD EPYC, Intel Xeon).", "r²SCAN+rVV10 single point, with a search for lower electronic states, 19 runs (108 to 151 atoms): 611 to 3,420 s each on 32 vCPUs (AMD EPYC, Intel Xeon).", "r²SCAN+rVV10 relaxation of a molecule in the DFT code, with the learned potential PET-MAD choosing the steps (43 atoms): 67 s on 16 vCPUs (AMD EPYC).", "r²SCAN+rVV10 single point of a molecule in the DFT code, with a search for lower electronic states (43 atoms): 64 s on 16 vCPUs (AMD EPYC).", "search for the step's paths with the learned potential PET-MAD and D3(BJ), 2 runs (151 atoms): 3,110 to 17,432 s each on 16 vCPUs (AMD EPYC).", "r²SCAN+rVV10 search for saddles and their ends in the DFT code, with the learned potential PET-MAD choosing the steps, 5 runs (151 atoms): 8,201 to 16,596 s each on 32 vCPUs (AMD EPYC, Intel Xeon).", "rev-vdW-DF2 single point of a molecule in the DFT code, with a search for lower electronic states (43 atoms): 48 s on 16 vCPUs (AMD EPYC).", "optB88-vdW single point of a molecule in the DFT code, with a search for lower electronic states (43 atoms): 53 s on 16 vCPUs (AMD EPYC).", "RPBE single point of a molecule in the DFT code, with a search for lower electronic states (43 atoms): 21 s on 16 vCPUs (AMD EPYC).", "rev-vdW-DF2 single point, with a search for lower electronic states, 3 runs (108 to 151 atoms): 302 to 946 s each on 32 vCPUs (AMD EPYC).", "optB88-vdW single point, with a search for lower electronic states, 3 runs (108 to 151 atoms): 625 to 1,318 s each on 32 vCPUs (Intel Xeon).", "RPBE single point, with a search for lower electronic states, 3 runs (108 to 151 atoms): 303 to 603 s each on 32 vCPUs (AMD EPYC).", "rev-vdW-DF2 single points on 5 structures in the DFT code, with a search for lower electronic states, 2 runs (151 atoms): 2,990 to 3,671 s each on 60 vCPUs (AMD EPYC).", "optB88-vdW single points on 5 structures in the DFT code, with a search for lower electronic states, 2 runs (151 atoms): 2,854 to 3,172 s each on 60 vCPUs (AMD EPYC).", "RPBE single points on 5 structures in the DFT code, with a search for lower electronic states, 2 runs (151 atoms): 2,665 to 3,243 s each on 60 vCPUs (AMD EPYC).", "rev-vdW-DF2 single points on 3 structures in the DFT code, with a search for lower electronic states (151 atoms): 1,809 s on 32 vCPUs (AMD EPYC).", "optB88-vdW single points on 3 structures in the DFT code, with a search for lower electronic states (151 atoms): 5,279 s on 32 vCPUs (Intel Xeon).", "RPBE single points on 3 structures in the DFT code, with a search for lower electronic states (151 atoms): 5,271 s on 32 vCPUs (Intel Xeon).", "r²SCAN+rVV10 search for saddles and their ends in the DFT code, with the learned potential PET-MAD choosing the steps (151 atoms): 14,362 s on 60 vCPUs (AMD EPYC).", "r²SCAN+rVV10 single point, with a search for lower electronic states, 7 runs (151 atoms): 512 to 1,254 s each on 60 vCPUs (AMD EPYC).", "r²SCAN+rVV10 relaxation, with the learned potential PET-MAD choosing the steps (151 atoms): 856 s on 60 vCPUs (AMD EPYC).", "r²SCAN+rVV10 force constants by finite differences in the DFT code, 12 runs (151 atoms): 3,867 to 13,045 s each on 32 vCPUs (AMD EPYC, Intel Xeon).", "r²SCAN+rVV10 force constants by finite differences in the DFT code, 2 runs (43 atoms): 3,204 to 3,338 s each on 16 vCPUs (Intel Xeon).", "r²SCAN+rVV10 force constants by finite differences in the DFT code, 4 runs (151 atoms): 6,251 to 6,566 s each on 60 vCPUs (AMD EPYC)."]}